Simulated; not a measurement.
{"formula": "SnSiO3", "space_group": "R-3", "property": "phonon spectrum", "method": {"name": "harmonic phonons by finite displacements in r²SCAN+rVV10", "program": "The DFT code for the forces and phonopy 4.13 for the interpolation, with our own scripts for the force constants and sums", "known_error": "In our tests of r²SCAN on insulators without moments, the highest optical frequency at Γ, without any longitudinal shift, was typically 1.3% from the measured one (91 crystals) and the entropy at 298 K 1.2% (62), with nine in ten within about 6 and 4%, but one soft polar mode was 30% too low."}, "notes": ["The force constants are from frozen waves at 4 distinct wavevectors, on a superlattice that is at least 9 Å across.", "The LO–TO splitting is from Born charges and ε∞ found by perturbation theory with r²SCAN.", "The optical frequencies at Γ are without the shift of the longitudinal modes.", "The sums over the modes are given whether or not the crystal survives to each temperature, and leave out anharmonicity and thermal expansion.", "An instability between the calculated wavevectors could be missed, as could a weak one to a uniform strain.", "The Debye temperature is that of a Debye spectrum with the same mean frequency, and can lie far from the usual one, which rests on the sound waves.", "The dispersion's lines are in the reciprocal axes of the conventional cell, and run from Γ up to the wave that doubles the primitive cell. A point with * is interpolated, which is least sure for the lowest branches, and can make a real mode imaginary. At ζ = 0 the longitudinal modes have their shift for that direction. On a superlattice under 10 Å across, a low mode with * can be off by half or more, as one was in our test of HfVGe. Here the interpolation may well make the lowest modes too soft.", "Wavevectors q are in the reciprocal axes of the conventional cell.", "The values leave out spin–orbit coupling.", "The remaining notes are on the crystal's structure and ground state.", "The gap in r²SCAN+rVV10 is typically 20 to 30% too narrow, by our tests."], "caution": "Some of these results are doubtful; see the notes after them.", "values": {"has_imaginary_modes": false, "highest_frequency_cm-1": 929, "optical_frequencies_at_gamma_cm-1": [125, 125, 195, 201, 201, 224, 305, 305, 366, 432, 432, 461, 462, 530, 530, 591, 591, 612, 612, 642, 642, 691, 746, 774, 796, 796, 811], "highest_longitudinal_frequency_at_gamma_cm-1": 929, "frequencies_at_zone_boundary_cm-1": {"q = (0, 0, 3/2)": [35, 35, 36, 120, 120, 194, 202, 202, 259, 305, 305, 366, 434, 434, 462, 478, 530, 530, 594, 594, 611, 611, 642, 642, 691, 746, 794, 794, 812, 928], "q = (1/2, 0, 1/2)": [83, 96, 135, 137, 150, 155, 160, 230, 300, 318, 368, 393, 412, 420, 431, 450, 502, 537, 556, 568, 634, 661, 669, 674, 704, 705, 789, 804, 819, 832], "q = (0, 1/2, 1)": [90, 107, 128, 134, 149, 157, 160, 233, 302, 319, 368, 393, 412, 419, 433, 452, 498, 536, 568, 572, 636, 666, 669, 675, 704, 707, 770, 809, 819, 824]}, "dispersion_cm-1": {"(ζ, 0, 0)": {"ζ = 0": [0, 0, 0, 125, 125, 195, 201, 223, 224, 305, 305, 366, 431, 432, 461, 462, 530, 530, 591, 612, 612, 629, 642, 691, 746, 774, 796, 796, 806, 811], "ζ = 3/4*": [39, 84, 120, 126, 142, 165, 198, 221, 265, 311, 319, 362, 425, 442, 455, 473, 527, 546, 549, 574, 620, 650, 655, 700, 708, 751, 764, 798, 821, 836], "ζ = 3/2": [90, 107, 128, 134, 149, 157, 160, 233, 302, 319, 368, 393, 412, 419, 433, 452, 498, 536, 568, 572, 636, 666, 669, 675, 704, 707, 770, 809, 819, 824]}, "(ζ, ζ, 0)": {"ζ = 0": [0, 0, 0, 125, 125, 195, 201, 223, 224, 305, 305, 366, 431, 432, 461, 462, 530, 530, 591, 612, 612, 629, 642, 691, 746, 774, 796, 796, 806, 811], "ζ = 1/3*": [97, 105, 124, 130, 151, 164, 219, 220, 278, 295, 381, 383, 400, 402, 477, 497, 498, 519, 535, 604, 611, 624, 657, 659, 731, 739, 769, 811, 819, 821], "ζ = 1/2": [90, 107, 128, 134, 149, 157, 160, 233, 302, 319, 368, 393, 412, 419, 433, 452, 498, 536, 568, 572, 636, 666, 669, 675, 704, 707, 770, 809, 819, 824]}, "(0, 0, ζ)": {"ζ = 0": [0, 0, 0, 125, 125, 195, 201, 201, 260, 305, 305, 366, 431, 431, 462, 480, 530, 530, 591, 591, 612, 612, 642, 642, 691, 746, 796, 796, 811, 929], "ζ = 3/4*": [24, 24, 25, 123, 123, 195, 202, 202, 260, 305, 305, 366, 433, 433, 462, 479, 530, 530, 592, 592, 612, 612, 642, 642, 691, 746, 795, 795, 812, 928], "ζ = 3/2": [35, 35, 36, 120, 120, 194, 202, 202, 259, 305, 305, 366, 434, 434, 462, 478, 530, 530, 594, 594, 611, 611, 642, 642, 691, 746, 794, 794, 812, 928]}}, "density_of_states": {"bin_width_cm-1": 50, "percent_of_modes": [1, 4, 10, 6, 5, 3, 5, 5, 8, 5, 7, 5, 7, 7, 6, 5, 9, 0, 0]}, "mean_frequency_cm-1": 456, "mean_frequency_by_element_cm-1": {"Sn": 143, "Si": 519, "O": 539}, "debye_temperature_of_the_mean_frequency_K": 874, "widest_gap_cm-1": 6, "branch_groups": [{"branches": 12, "range_cm-1": [0, 393], "kinetic_energy_percent": {"Sn": 49, "O": 37, "Si": 14}}, {"branches": 18, "range_cm-1": [399, 929], "kinetic_energy_percent": {"O": 75, "Si": 24}}], "zero_point_energy_meV_per_atom": 84.7, "vibrational_free_energy_meV_per_atom": {"50 K": 85, "100 K": 83, "200 K": 76, "298 K": 63, "600 K": -9, "1000 K": -157}, "vibrational_entropy_J_per_K_mol_atoms": {"50 K": 1.2, "100 K": 3.9, "200 K": 9.9, "298 K": 15.6, "600 K": 29.4, "1000 K": 41.2}, "isochoric_heat_capacity_J_per_K_mol_atoms": {"50 K": 2.3, "100 K": 5.8, "200 K": 12.1, "298 K": 16.6, "600 K": 22.1, "1000 K": 23.9}, "isochoric_specific_heat_at_298_K_J_per_g_K": 0.426, "mean_on_site_force_constant_N_per_m": {"Sn": 191, "Si": 509, "O": 311}, "rms_displacement_along_one_axis_at_298_K_Å": null, "rms_displacement_along_one_axis_at_0_K_Å": null, "rms_displacement_by_axis_at_298_K_Å": null}, "structure": {"cell": {"a": 4.69, "c": 20.961}, "sites": [["Sn", "6c", 0, 0, 0.1043], ["Si", "6c", 0, 0, 0.3333], ["O", "18f", 0.0003, 0.3714, 0.0466]], "relaxed_in": "r²SCAN+rVV10", "starting_structure": "a calculated one from the Open Quantum Materials Database"}, "ground_state": {"method": "r²SCAN+rVV10", "program": "dft", "energy_above_hull_meV_per_atom": 50, "magnetic_order": "none"}, "notes_on_the_results": {"notes": ["No mode is imaginary at the wavevectors that were calculated. Between them the interpolation dips to 12i cm⁻¹ in a few modes, which is probably its own error. Calculated directly at q = (1/8, 0, 1/8), where it gave 11i, the lowest mode is 23 cm⁻¹.", "The zone's boundary is listed only where a wave doubles the cell. The softest mode there has 59% of its kinetic energy on Sn, 26% on O and 15% on Si, and moves the atoms mostly perpendicular to c.", "The displacements are unsettled and may be far off, and the sums at 50 to 200 K are less sure than the rest, since they rest on the longest waves, which the interpolation makes too soft.", "The remaining notes are on the crystal's structure and ground state.", "Another structure of this formula, one from the Materials Project in space group P2/c, lies 12 meV per atom below the crystal."]}, "run_times": {"this_property": ["r²SCAN+rVV10 single point (10 atoms, 200 k-points): 9 s on 4 vCPUs (AMD EPYC).", "r²SCAN+rVV10 single point, 63 runs: from 7 s (10 atoms, 200 k-points) to 75 s (80 atoms, 35 k-points) on 16 vCPUs (AMD EPYC), summing to 25 min.", "r²SCAN DFPT permittivity and Born charges with their ground state (10 atoms, 81 k-points, further k-points of its own for the field's response): 11 s on 16 vCPUs (AMD EPYC).", "phonopy, phonon spectrum and thermal properties from given force constants (10 atoms): 5 s on 4 vCPUs (AMD EPYC).", "phonopy, phonon density of states from given force constants (10 atoms): 3 s on 4 vCPUs (AMD EPYC).", "phonopy, phonon dispersion from given force constants (10 atoms): 2 s on 4 vCPUs (AMD EPYC).", "Together these used 6.8 vCPU-hours."]}}